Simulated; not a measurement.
{"formula": "C13H16N2O5", "space_group": "P-1", "property": "band gap", "method": {"name": "HSE06, without phonons or spin–orbit coupling, but for the values that name the coupling", "program": "dft", "known_error": ""}, "notes": ["Coordinates of k are in the reciprocal axes of the conventional cell."], "caution": "The crystal's structure or ground state is in some doubt; see the notes after the results.", "values": {"band_gap_eV": 3.45, "gap_type": "direct", "valence_top_at": "zone-boundary point k = (0.5, 0, 0)", "conduction_bottom_at": "zone-boundary point k = (0.5, 0, 0)", "least_direct_gap_eV": 3.45, "band_gap_with_spin_orbit_eV": 3.45}, "structure": {"cell": {"a": 7.09, "b": 8.675, "c": 11.165, "alpha": 82.03, "beta": 82.51, "gamma": 67.55}, "sites": [["C", "2i", 0.1494, 0.2872, 0.2804], ["C", "2i", 0.1895, 0.105, 0.3099], ["C", "2i", 0.1948, 1.0073, 0.2207], ["C", "2i", 0.2287, 0.2263, 0.708], ["C", "2i", 0.2423, 0.3233, 0.9069], ["C", "2i", 0.2289, 0.0276, 0.4288], ["C", "2i", 0.2618, 0.1744, 0.8417], ["C", "2i", 0.2634, 0.081, 0.6366], ["C", "2i", 0.238, 0.8352, 0.2427], ["C", "2i", 0.249, 0.7333, 0.145], ["C", "2i", 0.2655, 0.8563, 0.4551], ["C", "2i", 0.2695, 0.7655, 0.362], ["C", "2i", 0.2751, 0.7207, 0.9345], ["H", "2i", 0.0171, 0.3649, 0.336], ["H", "2i", 0.0738, 0.3187, 0.6967], ["H", "2i", 0.0851, 0.4147, 0.9099], ["H", "2i", 0.1195, 0.3263, 0.1857], ["H", "2i", 0.1518, 0.1181, 0.884], ["H", "2i", 0.1528, 0.6717, 0.9456], ["H", "2i", 0.1662, 0.0655, 0.1291], ["H", "2i", 0.1883, 0.2513, 0.4891], ["H", "2i", 0.2865, 0.2852, 0.9998], ["H", "2i", 0.2819, 0.3153, 0.2953], ["H", "2i", 0.2967, 0.7957, 0.5454], ["H", "2i", 0.2647, 0.808, 0.8537], ["H", "2i", 0.3306, 0.2907, 0.6662], ["H", "2i", 0.3406, 0.3876, 0.8595], ["H", "2i", 0.4125, 0.0753, 0.8505], ["H", "2i", 0.423, 0.617, 0.9308], ["O", "2i", 0.1945, 0.5391, 0.4576], ["O", "2i", 0.2505, 0.5912, 0.1621], ["O", "2i", 0.2578, 0.8148, 0.0351], ["O", "2i", 0.3186, 0.9356, 0.6806], ["O", "2i", 0.4963, 0.4905, 0.3641], ["N", "2i", 0.2278, 0.1274, 0.5159], ["N", "2i", 0.3236, 0.5838, 0.3953]], "relaxed_in": "r²SCAN+rVV10", "starting_structure": "a measured one from the Crystallography Open Database"}, "ground_state": {"method": "r²SCAN+rVV10", "program": "dft", "energy_above_hull_meV_per_atom": 261, "band_gap_eV": 2.49, "magnetic_order": "none"}, "notes_on_the_results": {"notes": ["Spin–orbit coupling doesn't change the gap in r²SCAN on this structure, and so is taken not to change HSE06's.", "The remaining notes are on the crystal's structure and ground state.", "Its volume ends 9% smaller and its cell's a ends 7% shorter than in the measured structure from which it began. The calculation leaves out thermal and zero-point expansion."]}, "run_times": {"this_property": ["HSE06 single point with band energies (72 atoms, 18 k-points, bands at 6 k-points): 29 s on 32 vCPUs (AMD EPYC).", "r²SCAN single point, 2 runs (72 atoms): 12 s (18 k-points) and 37 s (80 k-points) on 16 vCPUs (Intel Xeon).", "r²SCAN single point with band energies, 3 runs (72 atoms, 18 k-points): from 13 s (bands at 15 k-points) to 42 s (bands at 96 k-points) on 16 vCPUs (Intel Xeon), summing to 90 s.", "r²SCAN+SOC single point with band energies (72 atoms, 18 k-points, with a search for the band edges over many further k-points): 45 s on 16 vCPUs (Intel Xeon).", "Together these used 65 vCPU-minutes.", "Of these, the runs added for a study of the band edges with spin–orbit coupling (methods run: r²SCAN, r²SCAN+SOC) used 49 vCPU-minutes.", "A calculation may also rest on runs that weren't added for it."]}}